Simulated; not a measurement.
{"formula": "Ga2SnGeS6", "space_group": "Fdd2", "property": "relaxed structure and ground state", "method": {"name": "PBE0", "program": "dft", "in_general": "The crystal is relaxed with density functional theory in a plane-wave PAW code, using PBE0, a hybrid functional with a quarter of exact exchange, with spin. DFT starts from a learned potential's guess (PET-MAD or PET-OMat) where that lies near the starting structure, and from the starting structure too where the guess goes far. A few collinear magnetic orders are tried wherever a moment survives, and the relaxation keeps the starting symmetry unless such an order lowers it. All this is at 0 K, for perfectly ordered crystals, without zero-point energy, spin–orbit coupling, a Hubbard U or long-range dispersion forces. Here r²SCAN relaxes each crystal first and searches its magnetic orders. PBE0 then relaxes it again on a coarser k-mesh, and its energy is corrected to the usual mesh by the change that r²SCAN shows between the two. In HSE06, where we tested it, that leaves an error of about 2 meV per atom in an insulator, and up to 20 in a metal. Where both functionals give a crystal no moments and a gap of over 0.15 eV, and r²SCAN shows that the coarser mesh displaces its structure, that is corrected in the same way.", "caveats": ["PBE0 is meant for wide gaps. In our tests, those that it put under 5 eV were 0.5 eV too wide on average, though ZnO's and AgCl's were a little too narrow."]}, "structure": {"cell": {"a": 7.241, "b": 45.62, "c": 11.98}, "sites": [["Ga", "16b", 0.0055, 0.1843, 0], ["Ga", "16b", 0.0279, 0.1333, 0.2277], ["Sn", "16b", 0.0464, 0.3262, 0.0878], ["Ge", "8a", 0, 0, 0.309], ["Ge", "8a", 0, 0, 0.8006], ["S", "16b", -0.0014, 0.0398, 0.2051], ["S", "16b", 0.0098, 0.3698, 0.9179], ["S", "16b", -0.0042, 0.1444, 0.8951], ["S", "16b", 0.0064, 0.2542, 0.1689], ["S", "16b", 0.0129, 0.0391, 0.6887], ["S", "16b", 0.0967, 0.18, 0.1794]], "relaxed_in": "PBE0", "starting_structure": "a calculated one from the Materials Project", "before_relaxation": {"space_group": "Fdd2", "cell": {"a": 7.259, "b": 45.747, "c": 12.06}, "sites": [["Ga", "16b", 0.0099, 0.183, 0], ["Ga", "16b", 0.0344, 0.1339, 0.2278], ["Sn", "16b", 0.0325, 0.3236, 0.0823], ["Ge", "8a", 0, 0, 0.3041], ["Ge", "8a", 0, 0, 0.7956], ["S", "16b", 0.0023, 0.0402, 0.2004], ["S", "16b", 0.0024, 0.3684, 0.9187], ["S", "16b", 0.0046, 0.1435, 0.8942], ["S", "16b", 0.0065, 0.2548, 0.1655], ["S", "16b", 0.0135, 0.0392, 0.6837], ["S", "16b", 0.0911, 0.1813, 0.1804]]}}, "values": {"volume_Å3_per_atom": 24.73, "density_g_per_cm3": 3.51, "formation_energy_eV_per_atom": -0.575, "band_gap_eV": 2.8, "least_direct_gap_eV": 2.8, "magnetic_order": "none"}, "notes_on_the_results": {"notes": ["Relaxed Ga₂SnGeS₆: space group Fdd2, 40 atoms in the primitive cell, 24.73 Å³ per atom, 3.51 g/cm³", "Neighbours: Ga1 and Ga2 have 4 S at 2.21 to 2.34 Å [GaS₄ tetrahedron, angles 96 to 121°]. Sn has 7 S at 2.82 to 3.52 Å [1 more S at 3.93 Å]. Ge1 and Ge2 have 4 S at 2.20 to 2.28 Å [GeS₄ tetrahedron, angles 103 to 118°]. S1 and S5 have 1 Ge at 2.20 to 2.23 Å, 1 Ga at 2.27 to 2.34 Å (Ge–S–Ga 101 to 107°) and 1 Sn at 2.82 to 3.14 Å. S2 has 2 Ga at 2.29 and 2.30 Å (103° apart) and 2 Sn at 2.86 and 3.36 Å. S3 has 2 Ga at 2.21 and 2.25 Å (103° apart). S4 has 2 Ge at 2.27 and 2.28 Å (105° apart). S6 has 2 Ga at 2.26 and 2.27 Å (105° apart) and 1 Sn at 2.82 Å. The shortest Ga–Sn distance is 3.44 Å, Ga–Ga 3.50 Å, Ga–Ge 3.53 Å, Ge–Ge 3.62 Å and Sn–Ge 3.80 Å.", "DFT ends in this structure both from the starting structure and from a learned potential's guess. Those two relaxations were in r²SCAN, from whose result PBE0 went on.", "Formation energy: −0.575 eV per atom, from α-Ga (space group Cmce), grey Sn (space group Fd-3m), Ge (space group Fd-3m) and orthorhombic S₈ (space group Fddd).", "Magnetism: no moments.", "r²SCAN had relaxed the crystal to 24.42 Å³ per atom.", "Band gap (PBE0): 2.80 eV, direct, at Γ. On this structure r²SCAN's gap is 1.45 eV, and direct. PBE0 is meant for wide gaps. In our tests, those that it put under 5 eV were 0.5 eV too wide on average, though ZnO's and AgCl's were a little too narrow."]}, "run_times": {"this_calculation": ["The learned potential PET-MAD, first guess at the structure, which DFT may not use (40 atoms): 12 s on 4 vCPUs (Intel Xeon).", "r²SCAN single point, 4 runs (40 atoms): from 34 s to 60 s (both of those: 15 k-points, spin-polarised) on 16 vCPUs, summing to 2.9 min.", "r²SCAN single point (40 atoms, 9 k-points): 19 s on 4 vCPUs (AMD EPYC).", "r²SCAN relaxation, 2 runs (40 atoms, 7 steps): 43 s (9 k-points) and 57 s (15 k-points) on 16 vCPUs.", "PBE0 relaxation (40 atoms, 9 k-points, 7 steps): 3.4 min on 32 vCPUs (AMD EPYC).", "r²SCAN single point with band energies, 3 runs (40 atoms, 15 k-points): from 14 s (bands at 7 k-points) to 42 s (bands at 36 k-points) on 16 vCPUs, summing to 86 s.", "PBE0 single point (40 atoms, 9 k-points): 54 s on 32 vCPUs (AMD EPYC).", "Together these used 3.9 vCPU-hours."]}}